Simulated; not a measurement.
{"formula": "Li4Ta3NbO12", "space_group": "R3", "property": "Bader charges", "method": {"name": "r²SCAN, with Bader's analysis of the density", "program": "our DFT code", "known_error": "In our tests on over 100 crystals, our DFT code's and VASP's mean charges of an element differed by 0.01 e in the median, and by about 0.3 e at most, in perchlorates, where our DFT code's match a calculation with all the electrons."}, "notes": ["A Bader charge is not an oxidation state: in a salt it's usually smaller, and in an alloy it also counts how the atoms share the space.", "Our own script averages the atoms' charges, and gives any maximum of the density on a bond between two like atoms of a non-metal or metalloid to those atoms.", "The values leave out spin–orbit coupling.", "The remaining notes are on the crystal's structure and ground state.", "In a wide-gap oxide of Ti, V, Nb, Ta, Mo or W, the gap in r²SCAN is typically 0 to 15% below the measured edge of absorption, by our tests."], "structure": {"cell": {"a": 5.136, "c": 27.638}, "sites": [["Li", "3a", 0, 0, 0], ["Li", "3a", 0, 0, 0.2489], ["Li", "3a", 0, 0, 0.4987], ["Li", "3a", 0, 0, 0.7482], ["Ta", "3a", 0, 0, 0.1405], ["Ta", "3a", 0, 0, 0.3905], ["Ta", "3a", 0, 0, 0.8904], ["Nb", "3a", 0, 0, 0.6402], ["O", "9b", 0.0459, 0.7025, 0.3567], ["O", "9b", 0.0469, 0.3439, 0.1067], ["O", "9b", 0.0469, 0.3436, 0.6066], ["O", "9b", 0.0471, 0.703, 0.8567]], "relaxed_in": "r²SCAN", "starting_structure": "an ordered model of a disordered alloy, made by putting other elements into a structure from the Materials Project or the Crystallography Open Database and relaxing it with the learned potential PET-OMat"}, "values": {"mean_charges_e": {"Li": 0.91, "Ta": 3.03, "Nb": 2.9, "O": -1.3}, "mean_basin_volumes_Å3": {"Li": 3.1, "Ta": 9.1, "Nb": 9.0, "O": 13.5}}, "ground_state": {"method": "r²SCAN", "program": "our DFT code", "energy_above_hull_meV_per_atom": 1, "magnetic_order": "none"}, "run_times": {"this_property": ["Our DFT code, r²SCAN single point with Bader charges (20 atoms, 242 k-points): 14 s on 16 vCPUs (AMD EPYC)."]}}